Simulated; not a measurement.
{"formula": "BAs", "space_group": "F-43m", "property": "Seebeck coefficient against doping and temperature", "of": {"carriers": "holes"}, "method": {"name": "Boltzmann equation at a constant relaxation time, on r²SCAN's bands with spin–orbit coupling", "program": "The DFT code and BoltzTraP2 26.3.1", "known_error": "In our only tests with gaps over 1 eV in r²SCAN, on three oxides and TiCoSb, whose gaps reach 2.2 eV, it fell short of all 14 measured coefficients, typically by a third."}, "notes": ["BoltzTraP2 interpolated the bands from 250 k-points that symmetry leaves distinct, and misses further points near the edges by about 1 meV.", "Each mass is that of one parabolic band with as many holes and the same conductivity or Seebeck coefficient.", "While one sign of carrier conducts, the coefficient depends on how the relaxation time changes with energy, and not on its length. The second set of values has scattering in proportion to the density of states, which in doped crystals missed measurements by more, nearly always falling short, and sometimes had the wrong sign.", "Doping only moves the Fermi level in the static crystal's bands, which is crude at 10²¹ per cm³. Phonon drag and polarons are left out, and whether the crystal can be so doped or so heated isn't calculated.", "The remaining notes are on the crystal's structure and ground state.", "The gap in r²SCAN is typically 20 to 30% too narrow, by our tests."], "caution": "Some of these results are doubtful; see the notes after them.", "values": {"net_doping_per_cm3": [1e+18, 1e+19, 1e+20, 1e+21], "seebeck_coefficient_microvolt_per_K": {"300 K": [426, 237, 96, 31], "600 K": [541, 346, 174, 61], "900 K": [610, 414, 229, 88]}, "seebeck_coefficient_with_scattering_by_density_of_states_microvolt_per_K": {"300 K": [356, 172, 49, 18], "600 K": [461, 268, 108, 35], "900 K": [528, 333, 158, 52]}, "conductivity_over_relaxation_time_1e18_per_ohm_m_s": {"300 K": [0.09, 0.88, 8.1, 76], "600 K": [0.083, 0.83, 7.9, 76], "900 K": [0.08, 0.8, 7.8, 75]}, "undoped_seebeck_coefficient_microvolt_per_K": {"900 K": -56}, "undoped_seebeck_coefficient_with_scattering_by_density_of_states_microvolt_per_K": {"900 K": 272}, "undoped_conductivity_over_relaxation_time_1e18_per_ohm_m_s": {"900 K": 0.0042}, "undoped_carriers_of_each_sign_per_cm3": {"900 K": 2.6e+16}, "fermi_level_below_the_valence_band_top_eV": {"300 K": [-0.06, 0.01, 0.12, 0.42], "600 K": [-0.18, -0.06, 0.09, 0.41], "900 K": [-0.33, -0.15, 0.05, 0.4]}, "conductivity_mass_in_electron_masses": {"300 K": [0.31, 0.32, 0.35, 0.37], "600 K": [0.34, 0.34, 0.35, 0.37], "900 K": [0.35, 0.35, 0.36, 0.37]}, "seebeck_mass_in_electron_masses": {"300 K": [0.59, 0.61, 0.74, 1.0], "600 K": [0.72, 0.73, 0.82, 1.0], "900 K": [0.83, 0.84, 0.89, 1.0]}, "highest_power_factor_over_relaxation_time_1e10_W_per_m_K2_s": {"300 K": 8.7, "600 K": 31, "900 K": 60}, "doping_at_that_power_factor_per_cm3": {"300 K": 4e+20, "600 K": 5e+20, "900 K": 7e+20}, "seebeck_coefficient_at_that_power_factor_microvolt_per_K": {"300 K": 53, "600 K": 91, "900 K": 109}, "with_a_coefficient_of_at_least_100_microvolt_per_K": {"highest_power_factor_over_relaxation_time_1e10_W_per_m_K2_s": {"300 K": 7.4, "600 K": 30}, "doping_at_that_power_factor_per_cm3": {"300 K": 9e+19, "600 K": 4e+20}, "seebeck_coefficient_at_that_power_factor_microvolt_per_K": {"300 K": 101, "600 K": 101}}, "gap_of_these_bands_eV": 1.31}, "structure": {"cell": {"a": 4.784}, "sites": [["B", "4a", 0, 0, 0], ["As", "4c", 0.25, 0.25, 0.25]], "relaxed_in": "r²SCAN", "starting_structure": "a measured one from the Crystallography Open Database"}, "ground_state": {"method": "r²SCAN", "program": "dft", "energy_above_hull_meV_per_atom": 19, "magnetic_order": "none"}, "notes_on_the_results": {"notes": ["The bands have a gap of 1.31 eV, against a gap of 1.38 eV without spin–orbit coupling.", "Within 0.3 eV of their top, the valence bands have maxima at Γ (one valley, shared by 2 bands) and at Γ (one valley, 0.21 eV lower).", "The undoped values hang on the gap, and the coefficient above all on the assumption that electrons and holes have the same relaxation time. At 900 K the two sets disagree even in its sign, so the bands alone don't settle it. At 900 K they hold only for a perfect crystal, since a real one's defects can outnumber so few carriers. At 300 and 600 K the gap is too wide for the sums to give them.", "The highest power factor is sought among the dopings of 10¹⁷ to 10²¹ per cm³ that give the coefficient the carriers' own sign, and leave the Fermi level within 0.5 eV of the gap. At 300 and 600 K its coefficient is under 100 μV/K in size, so the carriers' own conduction of heat would leave a poor thermoelectric."]}, "run_times": {"this_property": ["r²SCAN+SOC single point with band energies, 4 runs (2 atoms, 7×7×7 k-mesh): from 3 s (bands at 19 k-points) to 7 s (bands at 106 k-points) on 4 vCPUs (AMD EPYC), summing to 20 s.", "BoltzTraP2, band interpolation and Boltzmann transport (2 atoms, 10 bands, 250 irreducible k-points): 38 s on 4 vCPUs (AMD EPYC).", "BoltzTraP2, band interpolation and search for valleys (2 atoms, 10 bands, 250 irreducible k-points): 72 s on 4 vCPUs (AMD EPYC).", "Together these used 8.7 vCPU-minutes."]}}